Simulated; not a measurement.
{"formula": "CaWO4", "space_group": "I4_1/a", "property": "the optical frequencies, with the atoms that move in each", "method": {"name": "lattice dynamics at Γ, starting from the crystal as relaxed in rev-vdW-DF2", "program": "VASP 6.6.1", "run_in": "rev-vdW-DF2", "as_run": ["VASP calculated the vibrations at Γ from displacements in rev-vdW-DF2, for the relaxed crystal."], "in_general": "The harmonic frequencies at the zone centre of the primitive cell are calculated in the ground state's own method and magnetic order, for a metal or an insulator. They leave out the longitudinal shift, anharmonicity and the rest of the zone, so they can't show that a crystal is stable. Against 15 or more crystals' measurements, r²SCAN's and HSE06's highest frequency was typically 2 or 3% off, more if soft. Our DFT code gives the force constants, or VASP the forces on displaced atoms, from which our own scripts take them. The scripts impose the crystal's symmetry and the acoustic sum rule, and find the modes."}, "notes": ["VASP calculated the vibrations at Γ from displacements in rev-vdW-DF2, for the relaxed crystal."], "values": {"lowest_optical_vibration_at_Γ_in_cm⁻¹": 81, "highest_vibration_at_Γ_without_the_longitudinal_shift_in_cm⁻¹": 899}, "structure": {"origin_choice": 2, "cell": {"a": 5.247, "c": 11.361}, "sites": [["Ca", "4a", 0, 0.25, 0.125], ["W", "4b", 0, 0.25, 0.625], ["O", "16f", 0.1544, 0.0072, 0.7114]], "relaxed_in": "rev-vdW-DF2", "starting_structure": "a measured one from the Crystallography Open Database"}, "notes_on_the_results": {"notes": ["Optical vibrations at Γ in cm⁻¹, each with the element that has the largest share of its kinetic energy: 81 (84% W), 116 (×2, 81% W), 137 (×2, 95% O), 170 (56% Ca), 191 (×2, 93% Ca), 197 (×2, 83% Ca), 209 (100% O), 218 (94% Ca), 230 (70% O), 262 (100% O), 270 (×2, 92% O), 296 (×2, 90% O), 321 (100% O), 323 (95% O), 387 (97% O), 394 (×2, 97% O), 423 (97% O), 429 (100% O), 770 (91% O), 778 (×2, 88% O), 786 (×2, 89% O), 822 (88% O), 894 (100% O), 899 (100% O). In a polar crystal these are the transverse frequencies.", "Each element's frequency in cm⁻¹, if one of its atoms moved in every primitive cell, all in step, with the other atoms held, as a root mean square over sites and directions: Ca 197, W 290 and O 517. The root mean square of all the frequencies at Γ, with the three acoustic ones as zero, is 445 cm⁻¹."]}, "run_times": {"this_calculation": ["VASP, rev-vdW-DF2 forces in one displaced cell for Γ phonons, 10 runs (12 atoms, 75 k-points): 2.3 to 3.7 min each on 16 vCPUs, summing to 31 min."]}}